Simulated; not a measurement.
{"formula": "C7H9AuN4S2", "space_group": "P-1", "property": "spin–orbit splittings at the band edges", "method": {"name": "r²SCAN with spin–orbit coupling", "program": "dft", "known_error": "In our tests on 11 semiconductors with no atom heavier than tellurium, r²SCAN's split-off energies were typically 5% under the measured ones (in Carrier and Wei, arXiv:cond-mat/0403409), while its gaps are usually too narrow, and its spin splittings have had only one test against measurement (Sakano et al., arXiv:1205.3005)."}, "notes": ["The bands, and so the gap, were made self-consistent with spin–orbit coupling, with no atom moved.", "The crystal has an inversion, which with time reversal keeps every level twofold, so no band's spins are split.", "Coordinates of k are in the reciprocal axes of the conventional cell.", "The remaining notes are on the crystal's structure and ground state.", "In a crystal of molecules, the gap in r²SCAN+rVV10 was typically 35 to 45% narrower than by G₀W₀ in our tests.", "With spin–orbit coupling a gap in r²SCAN+rVV10 is usually too narrow, so it needn't be nearer the real one than the gap without."], "values": {"r²SCAN_gap_without_the_coupling_eV": 2.76, "r²SCAN_gap_with_the_coupling_eV": 2.65, "valence_top_at": "zone-boundary point k = (0, 0.5, 0.5)", "conduction_bottom_at": "zone-boundary point k = (0.5, 0, 0)", "valence_spin_splitting_meV": 0, "valence_spin_splitting_coefficient_α_eV_Å": 0, "conduction_spin_splitting_meV": 0, "conduction_spin_splitting_coefficient_α_eV_Å": 0}, "structure": {"cell": {"a": 6.115, "b": 8.101, "c": 11.398, "alpha": 77.13, "beta": 82.03, "gamma": 88.93}, "sites": [["Au", "1a", 0, 0, 0], ["Au", "1d", 0.5, 0, 0], ["C", "2i", 0.039, 0.3569, 0.839], ["C", "2i", 0.0601, 0.8035, 0.4728], ["C", "2i", 0.1722, 0.279, 0.3264], ["C", "2i", 0.3253, 0.3189, 0.4822], ["C", "2i", 0.3725, 0.9983, 0.7483], ["C", "2i", 0.4574, 0.4092, 0.156], ["C", "2i", 0.4675, 0.3794, 0.3792], ["N", "2i", 0.0724, 0.4111, 0.734], ["N", "2i", 0.1425, 0.2572, 0.4469], ["N", "2i", 0.2349, 0.9285, 0.7155], ["N", "2i", 0.3683, 0.3533, 0.2836], ["H", "2i", 0.0183, 0.8954, 0.394], ["H", "2i", 0.0551, 0.2413, 0.2745], ["H", "2i", 0.1658, 0.86, 0.5229], ["H", "2i", 0.1421, 0.6969, 0.4422], ["H", "2i", 0.3346, 0.3136, 0.5765], ["H", "2i", 0.4604, 0.5475, 0.1316], ["H", "2i", 0.37, 0.5637, 0.6362], ["H", "2i", 0.3761, 0.6387, 0.8591], ["H", "2i", 0.3521, 0.3601, 0.1017], ["S", "2i", 0.0121, 0.7119, 0.0112], ["S", "2i", 0.4257, 0.904, 0.2094]], "relaxed_in": "r²SCAN+rVV10", "starting_structure": "a measured one from the Crystallography Open Database"}, "ground_state": {"method": "r²SCAN+rVV10", "program": "dft", "energy_above_hull_meV_per_atom": 226, "magnetic_order": "none"}, "notes_on_the_results": {"notes": ["Without the coupling, neither edge is a threefold level that lies clear of the other bands, so no split-off energy is given."]}, "run_times": {"this_property": ["r²SCAN single point, 2 runs (46 atoms): 8 s (20 k-points) and 28 s (72 k-points) on 16 vCPUs (Intel Xeon).", "r²SCAN single point with band energies, 4 runs (46 atoms, 20 k-points): from 7 s (bands at 15 k-points) to 35 s (bands at 82 k-points) on 16 vCPUs, summing to 80 s.", "r²SCAN+SOC single point with band energies (46 atoms, 20 k-points, with a search for the band edges over many further k-points): 49 s on 16 vCPUs (Intel Xeon).", "Together these used 44 vCPU-minutes."]}}